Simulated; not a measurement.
{"formula": "CuNiMnTe3", "space_group": "P2_1/m", "property": "plasma frequency and Fermi velocity", "method": {"name": "r²SCAN+rVV10", "program": "The DFT code and BoltzTraP2 26.3.1", "known_error": "In our tests on 28 metals, its plasma frequencies missed the measured ones by 13% in the median and were mostly too high, most of all in the magnets Fe and FeSn, at 1.7 and 2.6 times the measured."}, "notes": ["BoltzTraP2 interpolated the bands from 1494 irreducible k-points. The sums over the Fermi surface are at 300 K, without spin–orbit coupling. The plasma frequency is Drude's, unscreened. All electrons are taken to have one mean free path λ, which isn't calculated. Correlations that make electrons heavier are left out.", "These are the figures of the magnetic order that is given, and can change much with that order.", "The remaining notes are on the crystal's structure and ground state.", "r²SCAN+rVV10 can give a metal moments that are too large, or that the real one lacks, and can choose the wrong order."], "caution": "The crystal's structure or ground state is in some doubt; see the notes after the results.", "structure": {"cell": {"a": 7.436, "b": 3.78, "c": 10.135, "beta": 103.91}, "sites": [["Cu", "2e", 0.0424, 0.25, 0.4266], ["Ni", "2e", 0.5803, 0.25, 0.0814], ["Mn", "2e", 0.2231, 0.25, 0.7029], ["Te", "2e", 0.5828, 0.25, 0.8324], ["Te", "2e", 0.7162, 0.25, 0.4902], ["Te", "2e", 0.9309, 0.25, 0.1639]], "relaxed_in": "r²SCAN+rVV10", "starting_structure": "a calculated one from the Open Quantum Materials Database"}, "values": {"plasma_frequency_eV": 2.5, "rms_fermi_velocity_1e5_m_per_s": 3.61, "resistivity_times_mean_free_path_1e-16_ohm_m2": 31.1, "lowest_plasma_frequency_eV": 1.49, "highest_plasma_frequency_eV": 3.44, "resistivity_times_mean_free_path_along_best_axis_1e-16_ohm_m2": 18.0, "resistivity_times_mean_free_path_along_worst_axis_1e-16_ohm_m2": 73.8, "spin_polarisation_of_current_percent": 30}, "ground_state": {"method": "r²SCAN+rVV10", "program": "dft", "energy_above_hull_meV_per_atom": 71, "magnetic_order": "ferrimagnetic", "kind_of_order_is_decided_in_this_method": false}, "notes_on_the_results": {"notes": ["The plasma frequency is 3.44 eV along b, 2.15 at 13° from the normal to the ab plane and 1.49 at 13° from a, with a root mean square of 2.50.", "The resistivity times λ is 18.0 × 10⁻¹⁶ Ω m² along b, 36.4 at 15° from the normal to the ab plane and 73.8 at 15° from a, with a harmonic mean of 31.1.", "The mean plasma frequency is 2.01 eV for the majority spin and 1.48 eV for the minority spin, which add in squares. In these sums the two spins have 0.28 and 0.14 states per eV and atom, with root-mean-square velocities of 3.54 and 3.74 × 10⁵ m/s. With one relaxation time, the current's spin polarisation is 30%, in favour of the majority spin.", "The remaining notes are on the crystal's structure and ground state.", "The magnetic order is undecided, since the lowest states are too close to rank with confidence."]}, "run_times": {"this_property": ["r²SCAN+rVV10 single point with band energies, 11 runs (12 atoms, 480 k-points, spin-polarised): from 63 s (bands at 84 k-points) to 2.0 min (bands at 320 k-points) on 16 vCPUs (Intel Xeon), summing to 16 min.", "BoltzTraP2, band interpolation and Boltzmann transport, 4 runs (12 atoms, 16 bands): from 5 s (84 irreducible k-points) to 12 s (1,494 irreducible k-points) on 4 vCPUs, summing to 32 s.", "Together these used 4.2 vCPU-hours."]}}